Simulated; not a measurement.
{"material": "Pnma PtSi(011) on Pm-3m LiTl(100)", "family": "joints between two conductors", "design": {"substrate": "LiTl", "film": "PtSi", "fit": 1}, "method": "One abrupt interface between two stoichiometric slabs in vacuum, at 0 K, with the film strained to the substrate. Each crystal was relaxed beforehand in r²SCAN+rVV10 in VASP. The learned potential PET-MAD ranked its faces and endings, and with D3 chose the arrangement, and but for a ferromagnet set the film's thinning and inner displacements and each slab's far face, which DFT holds as they are. r²SCAN+rVV10 in our DFT code (PAW, 480 eV, dipole correction) relaxed up to 6 Å on each side of the interface, and the same atoms of each slab alone, for up to three pairs of endings. The values are those of the pair with the highest work of separation less what its two cuts cost in the potential.", "check_against_measurements": {"summary": "The works were compared with published values for 30 pairs. The 6 pairs of solid elements, whose values rest on estimated surface energies, were 0.27 J/m² off (root mean square), but the 24 of a metal on a carbide, nitride or boride, mostly measured as liquid drops and then raised by 28% (the median by which the solid metals' calculated surface energies exceed their liquids' measured surface tensions), were 1.3 J/m² too high on average, and their differences hardly beat predicting none (1.15 against 1.26 J/m²). The work functions of 41 faces, nearly all of elements, were 0.31 eV off, and 0.11 eV too low on average. Works between other compounds, and the distance, are unchecked. About a fifth of the library was added after this comparison: most of its magnets, ordered alloys and semimetals, every crystal of over 24 atoms, and those with Pr, Nd or a noble gas.", "properties": {"work of separation": {"bar": "missed, with an error in a change of 1.18 J/m², against a bar of 0.45 and 1.44 for predicting no change", "least_change_taken_as_resolved": "1.45 J/m²"}, "contact potential": {"bar": "missed, with an error in a change of 0.41 eV, against a bar of 0.30 and 0.82 for predicting no change", "least_change_taken_as_resolved": "0.45 eV"}}}, "known_limit": "Where a line on other endings gives only their values, their warnings weren't printed. Such an ending may have a field, charge in its bands, next to no gap or rearranged atoms, as about half of those in a test of junctions did.", "warnings": ["Nothing tests whether the two crystals would react, or whether this interface could be grown. Other faces, endings or oxygen contents can give very different values."], "substrate": {"formula": "LiTl", "space_group": "Pm-3m", "lattice_lengths_A": [3.43, 3.43, 3.43], "face": "(100)", "cells_in_the_ending": 1, "outer_planes_before_relaxing": "Li, Tl at 1.7 Å", "bare_work_function_eV": 2.71}, "film": {"formula": "PtSi", "space_group": "Pnma", "lattice_lengths_A": [5.611, 3.606, 5.932], "face": "(011)", "cells_in_the_ending": 1, "outer_planes_before_relaxing": "Si₂, Pt₂ at 0.9 Å, Pt₂ at 1.2 Å, Si₂ at 2.1 Å", "bare_work_function_eV": 5.0}, "fit": "3 cells of PtSi(011) on 10 of LiTl(100), with [01-1] along [010], in 117.6 Å² and 176 atoms; the film is strained by +1.9% and −1.2% in the plane and −0.4% along its normal", "values": {"work_of_separation_J_per_m2": 1.9, "shortest_distance_across_A": 2.5, "contact_potential_eV": 2.29}, "standard_errors": {}, "definitions": {"work_of_separation_J_per_m2": "The energy to part the interface into two relaxed slabs, with the film still strained.", "shortest_distance_across_A": "The shortest distance between an atom of the substrate and one of the film.", "contact_potential_eV": "The film's work function less the substrate's, on the bare faces that join."}, "search": ["the learned potential PET-MAD, with D3's dispersion, relaxed 32 placings of 2 pairs of endings, and has a work of separation of 2.06 J/m² for this one", "LiTl ends, before relaxing and in one cell of its face, in Li, Tl at 1.7 Å", "PtSi ends, before relaxing and in one cell of its face, in Si₂, Pt₂ at 0.9 Å, Pt₂ at 1.2 Å, Si₂ at 2.1 Å"], "other_endings": ["in the same DFT with LiTl ending in Tl, Li at 1.7 Å, which ranks 0.37 J/m² behind: contact potential +1.16 eV and work of separation 1.53 J/m²"], "bonding": "shortest distance across 2.50 Å (Si–Li, the film's atom first); contacts within 1.17 times their covalent radii and 0.7 Å of both atoms' shortest: Si–Li 6.8 per nm² at 2.50–2.76 Å, Pt–Li 12.8 per nm² at 2.54–3.02 Å, Si–Tl 3.4 per nm² at 2.85–2.98 Å", "structure": {"cell_A": [[6.86, 0.0, 0.0], [0.0, 17.149, 0.0], [0.0, 0.0, 38.4]], "symbols": "Tl Li Tl Li Tl Li Tl Li Tl Li Tl Li Tl Li Tl Li Tl Li Tl Li Tl Li Tl Li Tl Li Tl Li Tl Li Tl Li Tl Li Tl Li Tl Li Tl Li Tl Li Tl Li Tl Li Tl Li Tl Li Tl Li Tl Li Tl Li Tl Li Tl Li Tl Li Tl Li Tl Li Tl Li Tl Li Tl Li Tl Li Tl Li Tl Li Tl Li Si Si Pt Pt Pt Pt Si Si Si Si Pt Pt Pt Pt Si Si Si Si Pt Pt Pt Pt Si Si Si Si Pt Pt Pt Pt Si Si Si Si Pt Pt Pt Pt Si Si Si Si Pt Pt Pt Pt Si Si Si Si Pt Pt Pt Pt Si Si Si Si Pt Pt Pt Pt Si Si Si Si Pt Pt Pt Pt Si Si Si Si Pt Pt Pt Pt Si Si Si Si Pt Pt Pt Pt Si Si Si Si Pt Pt Pt Pt Si Si", "substrate_atoms": 80, "positions_from_the_learned_potential_A": [[1.71, 1.7, 7.06], [0.0, 17.14, 8.93], [1.71, 1.71, 10.5], [0.0, 0.0, 12.2], [1.71, 1.71, 13.92], [6.83, 0.13, 15.58], [1.63, 1.49, 17.59], [0.77, 16.38, 19.54], [1.71, 5.13, 7.06], [0.0, 3.43, 8.93], [1.71, 5.14, 10.5], [0.0, 3.43, 12.2], [1.71, 5.14, 13.92], [0.07, 3.28, 15.65], [1.71, 5.24, 17.1], [0.24, 4.18, 19.24], [1.71, 8.56, 7.06], [0.0, 6.85, 8.93], [1.71, 8.57, 10.5], [0.0, 6.86, 12.2], [1.71, 8.57, 13.92], [6.81, 7.01, 15.65], [1.86, 8.53, 17.69], [6.61, 6.87, 18.63], [1.71, 11.99, 7.06], [0.0, 10.28, 8.93], [1.71, 12.0, 10.5], [0.0, 10.29, 12.2], [1.71, 12.0, 13.92], [0.05, 10.18, 15.75], [1.74, 11.98, 17.36], [0.24, 10.44, 19.31], [1.71, 15.42, 7.06], [0.0, 13.71, 8.93], [1.71, 15.43, 10.5], [0.0, 13.72, 12.2], [1.71, 15.43, 13.92], [6.85, 13.68, 15.57], [1.68, 15.48, 17.07], [6.69, 13.67, 18.76], [5.14, 1.7, 7.06], [3.43, 17.14, 8.93], [5.14, 1.71, 10.5], [3.43, 0.0, 12.2], [5.14, 1.71, 13.92], [3.48, 0.12, 15.71], [5.32, 1.74, 17.69], [3.92, 16.82, 19.4], [5.14, 5.13, 7.06], [3.43, 3.43, 8.93], [5.14, 5.14, 10.5], [3.43, 3.43, 12.2], [5.14, 5.14, 13.92], [3.39, 3.28, 15.66], [5.19, 5.02, 17.08], [3.25, 3.48, 18.67], [5.14, 8.56, 7.06], [3.43, 6.85, 8.93], [5.14, 8.57, 10.5], [3.43, 6.86, 12.2], [5.14, 8.57, 13.92], [3.49, 6.98, 15.66], [5.0, 8.81, 17.57], [3.69, 6.26, 19.1], [5.14, 11.99, 7.06], [3.43, 10.28, 8.93], [5.14, 12.0, 10.5], [3.43, 10.29, 12.2], [5.14, 12.0, 13.92], [3.37, 10.23, 15.63], [5.14, 12.0, 17.16], [3.85, 10.93, 19.43], [5.14, 15.42, 7.06], [3.43, 13.71, 8.93], [5.14, 15.43, 10.5], [3.43, 13.72, 12.2], [5.14, 15.43, 13.92], [3.43, 13.73, 15.57], [5.25, 15.53, 17.27], [3.26, 13.93, 18.67], [3.12, 5.47, 31.34], [6.55, 4.59, 31.34], [1.74, 3.6, 30.56], [5.18, 6.45, 30.55], [4.56, 3.65, 30.3], [1.13, 0.69, 30.31], [3.16, 1.78, 29.59], [6.59, 2.55, 29.59], [4.82, 5.4, 28.44], [1.39, 4.63, 28.45], [3.42, 3.6, 27.6], [6.86, 6.44, 27.59], [6.27, 3.55, 27.33], [2.85, 0.77, 27.32], [4.89, 1.73, 26.45], [1.45, 2.59, 26.45], [6.58, 5.44, 25.4], [3.15, 4.61, 25.4], [5.19, 3.63, 24.55], [1.76, 6.42, 24.53], [1.18, 3.59, 24.29], [4.61, 0.75, 24.29], [6.65, 1.77, 23.45], [3.22, 2.57, 23.44], [1.4, 5.43, 22.26], [4.83, 4.64, 22.27], [0.0, 3.53, 21.64], [3.44, 6.51, 21.6], [2.82, 3.62, 21.29], [6.25, 0.72, 21.31], [1.49, 1.76, 20.41], [4.92, 2.56, 20.43], [3.12, 11.18, 31.34], [6.55, 10.3, 31.34], [1.74, 9.31, 30.56], [5.18, 12.17, 30.55], [4.56, 9.36, 30.3], [1.13, 6.41, 30.31], [3.16, 7.5, 29.59], [6.59, 8.27, 29.59], [4.82, 11.12, 28.44], [1.39, 10.35, 28.45], [3.42, 9.31, 27.6], [6.86, 12.16, 27.59], [6.27, 9.27, 27.33], [2.85, 6.49, 27.32], [4.89, 7.44, 26.45], [1.45, 8.31, 26.45], [6.58, 11.14, 25.41], [3.15, 10.32, 25.41], [5.19, 9.32, 24.56], [1.76, 12.13, 24.56], [1.18, 9.29, 24.29], [4.62, 6.45, 24.27], [6.65, 7.47, 23.42], [3.22, 8.27, 23.45], [1.42, 11.13, 22.31], [4.86, 10.33, 22.3], [0.04, 9.27, 21.63], [3.48, 12.21, 21.65], [2.83, 9.32, 21.31], [6.26, 6.45, 21.24], [1.5, 7.48, 20.41], [4.94, 8.36, 20.41], [3.12, 16.9, 31.34], [6.55, 16.02, 31.34], [1.74, 15.03, 30.56], [5.18, 0.74, 30.55], [4.56, 15.08, 30.3], [1.13, 12.12, 30.31], [3.16, 13.21, 29.59], [6.59, 13.99, 29.59], [4.82, 16.84, 28.44], [1.39, 16.07, 28.45], [3.42, 15.03, 27.6], [6.86, 0.72, 27.59], [6.27, 14.98, 27.33], [2.85, 12.2, 27.32], [4.89, 13.16, 26.45], [1.45, 14.02, 26.45], [6.58, 16.86, 25.41], [3.14, 16.04, 25.41], [5.19, 15.05, 24.57], [1.76, 0.71, 24.55], [1.18, 15.01, 24.29], [4.61, 12.17, 24.29], [6.65, 13.2, 23.44], [3.22, 14.0, 23.45], [1.41, 16.86, 22.3], [4.84, 16.05, 22.31], [0.03, 14.97, 21.61], [3.44, 0.79, 21.65], [2.81, 15.02, 21.28], [6.27, 12.18, 21.28], [1.54, 13.06, 20.47], [4.92, 14.08, 20.52]], "relaxed_positions_A": [[1.71, 1.7, 7.06], [0.0, 17.14, 8.93], [1.71, 1.71, 10.5], [0.0, 0.0, 12.2], [1.71, 1.71, 13.92], [6.85, 0.13, 15.53], [1.64, 1.48, 17.58], [0.77, 16.38, 19.54], [1.71, 5.13, 7.06], [0.0, 3.43, 8.93], [1.71, 5.14, 10.5], [0.0, 3.43, 12.2], [1.71, 5.14, 13.92], [0.06, 3.26, 15.65], [1.74, 5.22, 17.06], [0.25, 4.06, 19.21], [1.71, 8.56, 7.06], [0.0, 6.85, 8.93], [1.71, 8.57, 10.5], [0.0, 6.86, 12.2], [1.71, 8.57, 13.92], [6.82, 7.02, 15.63], [1.85, 8.58, 17.67], [6.65, 6.83, 18.61], [1.71, 11.99, 7.06], [0.0, 10.28, 8.93], [1.71, 12.0, 10.5], [0.0, 10.29, 12.2], [1.71, 12.0, 13.92], [0.06, 10.21, 15.68], [1.8, 11.92, 17.36], [0.21, 10.4, 19.31], [1.71, 15.42, 7.06], [0.0, 13.71, 8.93], [1.71, 15.43, 10.5], [0.0, 13.72, 12.2], [1.71, 15.43, 13.92], [6.86, 13.66, 15.55], [1.66, 15.47, 17.05], [6.73, 13.63, 18.72], [5.14, 1.7, 7.06], [3.43, 17.14, 8.93], [5.14, 1.71, 10.5], [3.43, 0.0, 12.2], [5.14, 1.71, 13.92], [3.48, 0.1, 15.65], [5.3, 1.7, 17.67], [3.93, 16.84, 19.41], [5.14, 5.13, 7.06], [3.43, 3.43, 8.93], [5.14, 5.14, 10.5], [3.43, 3.43, 12.2], [5.14, 5.14, 13.92], [3.4, 3.26, 15.63], [5.19, 5.03, 17.06], [3.28, 3.48, 18.66], [5.14, 8.56, 7.06], [3.43, 6.85, 8.93], [5.14, 8.57, 10.5], [3.43, 6.86, 12.2], [5.14, 8.57, 13.92], [3.49, 7.02, 15.67], [5.04, 8.79, 17.55], [3.67, 6.33, 19.08], [5.14, 11.99, 7.06], [3.43, 10.28, 8.93], [5.14, 12.0, 10.5], [3.43, 10.29, 12.2], [5.14, 12.0, 13.92], [3.39, 10.2, 15.57], [5.12, 12.0, 17.13], [3.88, 10.92, 19.44], [5.14, 15.42, 7.06], [3.43, 13.71, 8.93], [5.14, 15.43, 10.5], [3.43, 13.72, 12.2], [5.14, 15.43, 13.92], [3.42, 13.73, 15.55], [5.28, 15.55, 17.25], [3.27, 13.94, 18.64], [3.06, 5.47, 31.4], [6.49, 4.59, 31.41], [1.68, 3.6, 30.63], [5.12, 6.46, 30.62], [4.5, 3.65, 30.37], [1.07, 0.7, 30.37], [3.1, 1.79, 29.66], [6.53, 2.56, 29.66], [4.76, 5.41, 28.51], [1.33, 4.64, 28.51], [3.36, 3.6, 27.66], [6.8, 6.44, 27.66], [6.21, 3.56, 27.39], [2.79, 0.78, 27.38], [4.83, 1.73, 26.51], [1.39, 2.6, 26.52], [6.56, 5.43, 25.45], [3.13, 4.62, 25.45], [5.16, 3.66, 24.57], [1.73, 6.39, 24.57], [1.16, 3.56, 24.35], [4.59, 0.78, 24.36], [6.61, 1.78, 23.47], [3.19, 2.57, 23.46], [1.39, 5.43, 22.25], [4.82, 4.63, 22.25], [-0.01, 3.54, 21.68], [3.42, 6.51, 21.64], [2.81, 3.59, 21.3], [6.25, 0.73, 21.34], [1.5, 1.74, 20.42], [4.9, 2.54, 20.44], [3.06, 11.19, 31.4], [6.49, 10.31, 31.41], [1.68, 9.32, 30.63], [5.12, 12.18, 30.62], [4.5, 9.37, 30.37], [1.07, 6.41, 30.37], [3.1, 7.5, 29.66], [6.53, 8.28, 29.66], [4.76, 11.13, 28.51], [1.33, 10.36, 28.51], [3.36, 9.32, 27.66], [6.8, 12.16, 27.66], [6.21, 9.27, 27.39], [2.79, 6.49, 27.38], [4.83, 7.45, 26.51], [1.39, 8.31, 26.52], [6.55, 11.14, 25.46], [3.12, 10.33, 25.46], [5.16, 9.35, 24.6], [1.72, 12.12, 24.6], [1.16, 9.27, 24.36], [4.6, 6.49, 24.33], [6.62, 7.48, 23.44], [3.18, 8.26, 23.47], [1.42, 11.14, 22.32], [4.86, 10.34, 22.31], [0.04, 9.29, 21.69], [3.48, 12.2, 21.71], [2.85, 9.31, 21.34], [6.25, 6.48, 21.26], [1.48, 7.51, 20.43], [4.95, 8.37, 20.41], [3.06, 16.9, 31.4], [6.49, 16.02, 31.41], [1.68, 15.04, 30.63], [5.12, 0.74, 30.62], [4.5, 15.08, 30.37], [1.07, 12.13, 30.37], [3.1, 13.22, 29.66], [6.53, 13.99, 29.66], [4.76, 16.84, 28.51], [1.33, 16.07, 28.51], [3.36, 15.04, 27.66], [6.8, 0.73, 27.66], [6.21, 14.99, 27.39], [2.79, 12.21, 27.38], [4.83, 13.17, 26.51], [1.39, 14.03, 26.52], [6.56, 16.87, 25.46], [3.12, 16.05, 25.46], [5.14, 15.08, 24.6], [1.73, 0.69, 24.59], [1.15, 14.99, 24.35], [4.59, 12.2, 24.36], [6.61, 13.21, 23.47], [3.18, 13.99, 23.47], [1.4, 16.85, 22.31], [4.82, 16.05, 22.32], [0.02, 14.99, 21.67], [3.43, 0.76, 21.71], [2.82, 14.98, 21.27], [6.29, 12.21, 21.27], [1.56, 13.04, 20.45], [4.93, 14.09, 20.5]], "largest_force_eV_per_A": 0.025}, "run_times": ["structure search with the learned potential PET-MAD and D3 (176 atoms): 248 s on 16 vCPUs (AMD EPYC).", "r²SCAN+rVV10 relaxation of a slab in our DFT code, 5 runs (80 to 176 atoms): 40 to 593 s each on 16 vCPUs (AMD EPYC, Intel Xeon).", "r²SCAN+rVV10 single point of a slab in our DFT code, 5 runs (80 to 176 atoms): 37 to 331 s each on 16 vCPUs (AMD EPYC, Intel Xeon)."]}